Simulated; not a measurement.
{"property": "capture of carriers at a defect's level", "host": "α-Al₂O₃", "formula": "Al2O3", "space_group": "R-3c", "defect": "a vacancy of Al next to a vacancy of O", "symbol": "v_Al–v_O", "level": "(+3/+2)", "series": ["Capture at the levels of v_Al–v_O in α-Al₂O₃", "Capture at the (+3/+2) level of v_Al in α-Al₂O₃, alone and with a neighbouring defect", "Capture at the (+3/+2) level of v_O in α-Al₂O₃, alone and with a neighbouring defect"], "method": "Every value is calculated by DFT, and not measured, in our plane-wave PAW DFT code. Each is under its method's name: the screened hybrid HSE06; DD-r²SCAN, which is r²SCAN with a share of 1/ε∞ = 0.322 of unscreened exact exchange; the middle-range hybrid HISS; or plain r²SCAN, whose gap is too narrow. The cell has 190 sites, on r²SCAN's lattice, with one mean-value k-point and smooth cutoffs centred on 510 eV (HSE06 and HISS) and 540 eV (DD-r²SCAN and r²SCAN). Each charge's start came from a search of many sites, shapes and spins in r²SCAN and HSE06, on an earlier build, or from further HSE06 relaxations that bettered it. HSE06 relaxed those starts. To find two states that a downhill path joins, one charge's structure is then given the other charge and relaxed. Each method relaxed both states at those spins, and followed each along the line through the minima, with closed shells kept unpolarised. Lower electronic states were searched for at both minima's structures, and not at the other points. The points take a looser SCF tolerance than the default, which moved a test's energy by under 0.2 meV. Where the carrier leaves its orbital on the defect, the difference of the two curves is extended as a straight line. Levels have Kumagai and Oba's correction (Phys. Rev. B 89, 195205), and count from that method's own band edges. The ions beyond the cell are added, as a second vibration that a point charge displaces, to the relaxation energies, Huang–Rhys factors, light, barriers and cross-sections. Cross-sections follow Alkauskas, Yan and Van de Walle (Phys. Rev. B 90, 075202), on each method's anharmonic curves. All take HSE06's electron–phonon coupling with the bands within 26 meV of the edge, uncorrected for the cell's charge, and a point charge's Sommerfeld factor at HSE06's harmonic mean mass. That analysis is by our own code. There is no spin–orbit coupling, dispersion term, vibrational entropy or narrowing of the gap by vibrations.", "lab_check": {"result": "This kind missed most of the marks that were set before it was compared with measurements. Only its levels passed. The figures are HSE06's, mostly for Si, Ge and GaN, and no gate oxide or silicon nitride was checked.", "levels": "Passed in HSE06 and DD-r²SCAN, and missed in the other two. 55 of 57 were found, and missed by 0.13 eV on average (10% of the gap), and by up to 0.67. DD-r²SCAN's missed by 0.13, HISS's by 0.18 and r²SCAN's by 0.28. Differences within a host missed by 0.14 eV, which is 90% of their mean size, though those over 0.2 eV had the right sign in 93% of pairs. The only three in oxides (Ga₂O₃ and ZnO) were all about 0.4 eV too shallow (34 to 71% of their depth). HSE06's gaps of GaN and AlN are 8% too narrow, and the other hybrids' 5 to 16% too wide. Oxides' gaps may be further off.", "relaxation_energies": "Missed. 20 were too large by 0.17 eV on average (53% of the measured mean), as an offset and not a factor, and the other hybrids' were larger still. In GaN about 0.07 eV of that comes from how the measured ones are defined. Changes within a host were good to 28%, and those over 0.1 eV had the right sign in 96% of pairs. Ten phonon energies were 37% too low, largely as they leave out the ions beyond the cell.", "light": "Missed. All 16 energies were too low, by 0.45 eV on average (17%; DD-r²SCAN's missed by 12% and HISS's by 11%) and by up to 1.3 in ZnO, though changes over 0.2 eV within a host all had the right sign. Ten widths in GaN were within 11% on average, but their order was unreliable.", "cross_sections": "Missed badly. 30 of 44 got a value. The 16 that release under three times their relaxation energy were off by a median factor of 10, and by up to 10⁵. The other 14 were off by a median factor of about 6,000, and by up to 10¹⁰ or more, nearly all too low, as were all 7 at attractive centres.", "barriers": "Missed. The cross-sections' own had a value for only 11, which missed by 0.02 eV on average, or as much as their size. Of the 16 classical barriers on the curves, 8 were under 0.1 eV, and the rest were 0.12 to 2.3 eV. So a high barrier or a small cross-section here doesn't show that the real capture is slow."}, "known_error": "A random sample, of 69 levels of 25 defects, was repeated in HSE06 in a cell about twice as large, at one k-point. In gaps over 2 eV the levels moved by 0.3% of the gap on average, the relaxation energies by 1.5% of their mean and the barriers by 5% of theirs. In narrower gaps those were 1.3%, 7% and 27%, the last mostly in a few cases. Cross-sections typically moved under twofold, but at worst by over 10⁵ (in Ge). By the later, fuller set of those repeats, about one in nine distances between the minima, and one in seven Huang–Rhys factors, moved by 10% or more. Searching 26 crossings in all coordinates changed their barriers by about 20% of their mean, and lowered 5 by over 0.1 eV. In a small cell, VASP's HSE06 repeated 172 sums of the two relaxation energies to 0.3% of their mean in the wider gaps, and to 0.5% in the narrower. In one more it ended in another electronic state, and was 55% higher. A barrier that rests on an extended curve is rough. Searching 61 defects again, with three times the random moves, found a lower state at 7 of their 183 stable charges (4%).", "definitions": "Q is the mass-weighted distance along the straight line from the higher charge's minimum (x = 0) to the lower's (x = 1). A charge's relaxation energy is its energy at the other's structure above its own minimum. Its phonon energy is from the cell's curvature along Q about that minimum, and its Huang–Rhys factor counts the phonons in its relaxation. A barrier on the curves is the least classical energy at which the two states meet, with the carrier at its band's edge. Tunnelling or a crossing off the line can make a real activation energy far lower, and a repulsive centre's field adds to it. Marcus's is (released − λ)²/4λ, for the mean relaxation energy λ, where the two are within twofold. A capture is inverted if it releases more than the final charge's relaxation energy. Light's energies are vertical ones, between the level and that band's edge. They're given where they lie in the gap and both charges keep the carrier on the defect, and don't show that it glows. A width is at half height, for a Gaussian. It takes one vibration along the line for all those in the cell, and so is narrower than they would give wherever soft and stiff ones both take part. A cross-section is for direct capture by many phonons alone, into one final structure, and is the coefficient over √(3kT/m), with the density-of-states mass. It leaves out capture through excited or hydrogen-like states, other vibrations, Auger capture and light, so a real one can be far larger. The carrier is taken to be in its band, though many oxides trap holes by themselves. A host's atom between the sites, with an empty site beside it, has sometimes just swung aside by about 1 Å, with its bonds whole. A small v is a vacancy.", "notes_with_values_in_HSE06_unless_they_name_another_method": ["Some of these results are doubtful; see the notes after them."], "band_gap_eV": {"HSE06": 8.11, "DD-r²SCAN": 10.15, "HISS": 9.45, "r²SCAN": 7.15}, "level_above_valence_band_eV": {"HSE06": 0.5, "DD-r²SCAN": 1.54, "HISS": 0.99, "r²SCAN": -0.12}, "distance_between_the_minima_u½Å": {"HSE06": 1.55, "DD-r²SCAN": 1.6, "HISS": 1.6, "r²SCAN": 1.31}, "longest_move_of_an_atom_Å": {"HSE06": 0.14, "DD-r²SCAN": 0.17, "HISS": 0.17, "r²SCAN": 0.1}, "part_of_each_relaxation_energy_from_ions_beyond_the_cell_eV": 0.39, "states": [{"charge": 3, "net_spin_μB": 2, "structure_in_HSE06": "A 6-fold site of Al is empty. A 4-fold site of O is empty. The two empty sites are 1.86 Å apart. Of the host's other atoms, these have drawn together: O–O from 2.73 to 1.48 Å. Of the host's other atoms, these have drawn apart: Al–O from 1.97 to 2.96 Å.", "relaxation_is_a_rough_one_from_an_extended_curve_in": "r²SCAN", "relaxation_energy_eV": {"HSE06": 1.19, "DD-r²SCAN": 1.55, "HISS": 1.54, "r²SCAN": 0.8}, "phonon_energy_meV": {"HSE06": 57, "DD-r²SCAN": 62, "HISS": 62, "r²SCAN": 50}, "Huang_Rhys_factor": {"HSE06": 18.0, "DD-r²SCAN": 22.0, "HISS": 22.0, "r²SCAN": 12.0}}, {"charge": 2, "net_spin_μB": 1, "structure_in_HSE06": "A 6-fold site of Al is empty. A 4-fold site of O is empty. The two empty sites are 1.86 Å apart. Of the host's other atoms, these have drawn together: O–O from 2.73 to 1.48 Å. Of the host's other atoms, these have drawn apart: Al–O from 1.97 to 2.94 Å.", "relaxation_energy_eV": {"HSE06": 1.37, "DD-r²SCAN": 1.68, "HISS": 1.69, "r²SCAN": 0.93}, "phonon_energy_meV": {"HSE06": 64, "DD-r²SCAN": 67, "HISS": 67, "r²SCAN": 57}, "Huang_Rhys_factor": {"HSE06": 19.0, "DD-r²SCAN": 23.0, "HISS": 23.0, "r²SCAN": 13.0}}], "electron_capture": {"reaction": "v_Al–v_O(+3) + e⁻ → v_Al–v_O(+2)", "centre": "attractive", "energy_released_eV": {"HSE06": 7.62, "DD-r²SCAN": 8.61, "HISS": 8.46, "r²SCAN": 7.27}, "barrier_rests_on_an_extended_curve_in": "HSE06, DD-r²SCAN, HISS and r²SCAN", "barrier_on_the_curves_eV": {"HSE06": "over 2.5", "DD-r²SCAN": "over 2.5", "HISS": "over 2.5", "r²SCAN": "over 2.5"}, "Marcus's_barrier_eV": {"HSE06": "over 2.5", "DD-r²SCAN": "over 2.5", "HISS": "over 2.5", "r²SCAN": "over 2.5"}, "emitted_light_eV": {"HSE06": 6.24, "DD-r²SCAN": 6.92, "HISS": 6.77, "r²SCAN": 6.34}, "its_width_at_0_K_eV": {"HSE06": 0.66, "DD-r²SCAN": 0.83, "HISS": 0.83, "r²SCAN": 0.61}, "doubts_on_the_cross_section": "In HSE06 the capture releases over three times its relaxation energy, where one vibration gives far too little, and other routes usually take over. An attractive centre often captures much faster through its hydrogen-like states.", "direct_multiphonon_cross_section_at_300_K_cm²": {"HSE06": "under 1e-24", "DD-r²SCAN": "under 1e-24", "HISS": "under 1e-24", "r²SCAN": "under 1e-24"}, "in_HSE06": {"coupling_eV_per_u½Å": 0.014, "coupling_taken_at": "v_Al–v_O(+2)", "Sommerfeld_factor_at_300_K": 30.0}}, "hole_capture": {"reaction": "v_Al–v_O(+2) + h⁺ → v_Al–v_O(+3)", "centre": "repulsive", "energy_released_eV": {"HSE06": 0.5, "DD-r²SCAN": 1.54, "HISS": 0.99, "r²SCAN": -0.12}, "barrier_on_the_curves_eV": {"DD-r²SCAN": 0.0, "HISS": 0.06}, "Marcus's_barrier_eV": {"HSE06": 0.12, "DD-r²SCAN": 0.0, "HISS": 0.06, "r²SCAN": 0.28}, "absorbed_light_that_frees_the_carrier_eV": {"HSE06": 1.87, "DD-r²SCAN": 3.23, "HISS": 2.68, "r²SCAN": 0.81}, "doubts_on_the_cross_section": "A point charge overstates the repulsion of so heavy or weakly screened a carrier.", "direct_multiphonon_cross_section_at_300_K_cm²": {"HSE06": 9.7e-22, "DD-r²SCAN": 4.5e-20, "HISS": 8.6e-21, "r²SCAN": "under 1e-24"}, "its_range_among_the_hybrids_in_decades": 1.7, "in_HSE06": {"coupling_eV_per_u½Å": 0.036, "coupling_taken_at": "v_Al–v_O(+3)", "Sommerfeld_factor_at_300_K": 5.9e-06, "coefficient_at_300_K_cm³_per_s": 7.7e-15, "cross_section_cm²": {"150 K": 1.6e-23, "450 K": 9.3e-21}, "its_activation_energy_near_300_K_eV": 0.15}}, "agreement_between_methods": {"the_level_lies": {"in the gap's lower half": "HSE06, DD-r²SCAN and HISS", "outside the gap": "r²SCAN"}, "the_lower_barrier_on_the_curves_is": {"the hole's": "HSE06, DD-r²SCAN, HISS and r²SCAN"}, "the_electron's_capture_is": {"inverted": "HSE06, DD-r²SCAN, HISS and r²SCAN"}, "the_hole's_capture_is": {"not inverted": "HSE06, DD-r²SCAN, HISS and r²SCAN"}, "range_of_λ_among_the_hybrids_as_percent_of_its_mean": 22}, "atoms_in_HSE06": {"orbital_that_takes_the_carrier": "By Löwdin's projections at x = 0.5 and one k-point, which can make like atoms differ, it has 60% on O5 (mostly p), 15% on O8 (mostly p) and 5% on O3 (mostly p), and 4% on the half of the atoms that is furthest from the defect.", "bonds_and_near_distances_that_change_most_Å_from_+3_to_+2": ["O5–O8 2.40 → 2.61", "Al5–O7 1.930 → 2.055", "Al4–O5 1.945 → 1.821", "Al5–O5 1.877 → 1.760", "O8–Al8 2.041 → 1.945", "O4–O5 3.049 → 2.962", "O1–O3 3.273 → 3.358", "Al7–O5 1.852 → 1.768", "Al6–O1 2.055 → 1.975", "O4–O1 3.149 → 3.218"], "shortest_distances_between_a_vacancy's_neighbours_Å": ["O–O 1.48 → 1.48 (2.73 in the perfect crystal)", "O–O 2.55 → 2.57 (2.62 in the perfect crystal)", "O–O 2.64 → 2.64 (2.53 in the perfect crystal)", "O–O 2.66 → 2.64 (2.53 in the perfect crystal)", "O–O 2.73 → 2.78 (2.53 in the perfect crystal)", "O–O 2.76 → 2.77 (2.62 in the perfect crystal)"], "columns": "atom | place at x = 0, in Å from the defect's middle | move to x = 1, in Å | moments at x = 0 and 1, in μB | Bader charges likewise", "nearest_atoms": ["O1 | -0.53 1.71 -0.23 | -0.07 0.00 0.04 | 0.03 0.01 | -0.80 -0.82", "O2 | -1.03 0.95 -1.39 | -0.03 -0.01 0.03 | 0.00 0.00 | -0.94 -0.95", "O3 | 1.20 -0.55 -1.84 | 0.00 -0.06 0.02 | 0.04 0.01 | -1.67 -1.70", "O4 | 2.33 0.56 0.42 | 0.01 -0.01 0.01 | 0.73 0.73 | -1.05 -1.05", "Al1 | -2.07 -0.66 -0.92 | -0.01 -0.01 0.01 | 0.00 0.00 | 2.57 2.57", "Al2 | 0.61 -2.25 1.40 | 0.00 0.00 0.00 | 0.00 0.00 | 2.57 2.57", "Al3 | -2.06 -0.73 1.90 | -0.01 0.00 0.00 | 0.00 0.00 | 2.57 2.57", "O5 | 1.27 2.11 -1.98 | 0.01 -0.08 0.07 | 0.69 0.01 | -1.09 -1.69", "O6 | -2.55 -1.90 0.47 | 0.00 0.00 0.00 | 0.00 0.00 | -1.73 -1.73", "Al4 | 0.57 0.67 -3.08 | 0.03 0.05 0.11 | 0.01 0.00 | 2.59 2.59", "Al5 | 0.43 3.43 -0.95 | 0.06 -0.11 -0.07 | 0.01 0.00 | 2.59 2.59", "Al6 | -1.98 1.99 1.21 | -0.01 -0.01 -0.01 | 0.00 0.00 | 2.58 2.58", "Al7 | 3.00 2.07 -2.65 | -0.10 0.01 0.03 | 0.01 0.00 | 2.59 2.59", "O7 | -0.28 4.58 0.44 | 0.01 0.00 0.00 | 0.00 0.00 | -1.72 -1.72", "O8 | 2.10 3.32 -3.88 | 0.05 0.04 -0.10 | 0.16 0.00 | -1.59 -1.72", "Al8 | 2.84 2.04 -5.28 | 0.00 0.03 0.03 | 0.00 0.00 | 2.59 2.59"]}, "curves_in_HSE06": {"columns": "x | Q in u½Å | the cell's energy in eV above its own minimum, of v_Al–v_O(+3) | of v_Al–v_O(+2). Brackets mark a point that the curve leaves out, as one charge's electrons are changing their state there or before it, and a dash one that wasn't obtained.", "points": ["-1.62 | -2.51 | 2.605 | –", "-1.20 | -1.85 | 1.403 | –", "-0.79 | -1.22 | 0.604 | (2.190)", "-0.39 | -0.60 | 0.146 | 1.558", "0.00 | 0.00 | 0.000 | 0.976", "0.25 | 0.39 | 0.058 | 0.602", "0.50 | 0.77 | 0.225 | 0.279", "0.75 | 1.16 | 0.485 | 0.071", "1.00 | 1.55 | 0.794 | 0.000", "1.35 | 2.09 | (1.214) | 0.146", "1.71 | 2.64 | – | 0.607", "2.07 | 3.20 | – | 1.407", "2.45 | 3.78 | – | 2.609"]}, "host_crystal": {"primitive_cell_Å": ["-4.7596 0.0000 0.0000", "2.3798 -4.1219 0.0000", "-2.3798 1.3740 4.3321"], "supercell_matrix": [[-2, -3, -1], [0, 2, -1], [3, 0, -1]], "nearest_image_Å": 12.7, "means_over_directions_in_r²SCAN": {"optical_permittivity": 3.1, "static_permittivity": 10.1, "mean_longitudinal_optical_phonon_meV": 108}, "masses_of_one_band_and_valley_in_HSE06": {"electron": {"density_of_states": 0.38, "harmonic_mean": 0.38}, "hole": {"density_of_states": 2.1, "harmonic_mean": 0.9}}}, "notes_on_the_results": {"notes_with_values_in_HSE06_unless_they_name_another_method": ["The search for starts, in HSE06 or r²SCAN, met a state a little under its own lowest v_Al–v_O(+3), at this charge or another, in which the host had rearranged further or another defect had formed. That state wasn't taken as a start.", "In r²SCAN the search's lowest v_Al–v_O(+3) had a net spin of 4 μB, but that method's values here are at HSE06's spin.", "In the search for starts v_Al–v_O(+2) had another spin within 0.1 eV, so its spin is undecided.", "In r²SCAN the search's lowest v_Al–v_O(+2) had a net spin of 3 μB, but that method's values here are at HSE06's spin.", "In HSE06 and r²SCAN the carrier moves to other atoms on the way to the conduction band, and the curves follow it. Its first orbital might give a lower barrier.", "In r²SCAN the level lies outside the gap, so one of the two charges would give up its carrier to a band."]}, "run_times": ["HSE06 relaxation and search for lower electronic states in our DFT code, 3 runs (188 atoms): 25 to 28 s each on one H100.", "HSE06 in our DFT code: both charges' relaxations, the points of both curves, and the searches for lower electronic states (188 atoms): 197 s on one H100.", "HSE06 relaxation of the perfect supercell, and band edges in the primitive cell, in our DFT code (190 atoms): 22 s on one H200.", "HSE06 electron–phonon couplings with the band edges in our DFT code (188 atoms): 140 s on one H100.", "DD-r²SCAN in our DFT code: both charges' relaxations, the points of both curves, and the searches for lower electronic states (188 atoms): 251 s on one H100.", "DD-r²SCAN relaxation of the perfect supercell, and band edges in the primitive cell, in our DFT code (190 atoms): 14 s on one H200.", "HISS in our DFT code: both charges' relaxations, the points of both curves, and the searches for lower electronic states (188 atoms): 281 s on one H100.", "HISS relaxation of the perfect supercell, and band edges in the primitive cell, in our DFT code (190 atoms): 28 s on one H200.", "r²SCAN in our DFT code: both charges' relaxations, the points of both curves, and the searches for lower electronic states (188 atoms): 951 s on 32 vCPUs (AMD EPYC 9755).", "r²SCAN relaxation of the perfect supercell, and band edges in the primitive cell, in our DFT code (190 atoms): 12 s on 32 vCPUs (AMD EPYC)."]}